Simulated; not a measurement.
{"formula": "KBeGaCl4", "space_group": "P2_1/m", "property": "refractive index and optical absorption", "method": {"name": "r²SCAN+rVV10 by independent particles, moved to HSE06's gap, without excitons, local fields, phonons or spin–orbit coupling", "program": "dft", "known_error": "In our tests on 54 crystals with direct gaps over 1.2 eV, it missed the refractive index measured below the gap by 3% on average, while Abbe numbers were about a quarter too high, and absorption near the edge was often only half the measured."}, "notes": ["The onsets rest on HSE06's gap, which is too narrow in such halides, and leave out excitons, which lower a real edge and so take back part of that error. In our tests on five, that gap lay from 1.5 eV under the measured edge of absorption to 0.3 above it.", "Coordinates of k are in the reciprocal axes of the conventional cell.", "The remaining notes are on the crystal's structure and ground state.", "The gap of a halide in r²SCAN+rVV10 is typically 25 to 35% too narrow, by our tests."], "structure": {"cell": {"a": 6.352, "b": 6.608, "c": 8.642, "beta": 108.43}, "sites": [["K", "2e", 0.2078, 0.25, 0.0259], ["Be", "2e", 0.8164, 0.25, 0.2281], ["Ga", "2e", 0.2858, 0.25, 0.5584], ["Cl", "2e", 0.5904, 0.25, 0.3463], ["Cl", "2e", 0.6783, 0.25, 0.982], ["Cl", "4f", -0.0227, 0.5074, 0.7055]], "relaxed_in": "r²SCAN+rVV10", "starting_structure": "a calculated one from the Alexandria database"}, "values": {"refractive_index_at_long_wavelengths": 1.8, "electronic_permittivity": 3.24, "refractive_index_at_589_nm": 1.84, "refractive_index_at_589_nm_by_polarisation": {"nearly perpendicular to the bc plane": 1.82, "along b": 1.84, "at 4° from c": 1.85}, "birefringence_at_long_wavelengths": 0.022, "birefringence_at_589_nm": 0.025, "abbe_number": 29, "onset_of_direct_absorption_at_1_per_μm_eV": 5.48, "onset_above_band_gap_eV": 0.32, "onset_of_direct_absorption_at_10_per_μm_eV": 5.52, "direct_absorption_at_589_nm_per_μm": 0, "efficiency_of_an_ideal_solar_cell_0.5_μm_thick_by_direct_absorption_percent": 0.0}, "ground_state": {"method": "r²SCAN+rVV10", "program": "dft", "energy_above_hull_meV_per_atom": 65, "magnetic_order": "none"}, "notes_on_the_results": {"notes": ["Every transition is moved up by 0.64 eV, which makes the least direct gap 5.48 eV, as in HSE06. The band gap in HSE06 is 5.16 eV, and without phonons nothing is absorbed between the two.", "The transition across r²SCAN+rVV10's least direct gap, at a point near k = (0.38, 0, 0.28), is weak: its Kane energy 2|p|²/m is 0.03 eV, as a mean over polarisations. The first transition at that point whose mean Kane energy is 1 eV or more lies 0.36 eV higher. But absorption is strong just above that gap, so the transition across the least direct gap doesn't describe the edge.", "The polarisations' onsets lie close together: their spread, from where one reaches 1 per μm to where all do, is 0.04 eV.", "Up to 12 eV, the mean ε₂, smoothed by 0.1 eV, has peaks of 5.3 at 6.1 eV, 4.2 at 6.7 eV and 4.3 at 10.5 eV."]}, "run_times": {"this_property": ["HSE06 single point with band energies (14 atoms, 20 k-points, bands at 9 k-points): 10 s on 16 vCPUs (AMD EPYC).", "r²SCAN+rVV10 single point with independent-particle optics (14 atoms, 60 k-points, 116 bands, k·p interpolation between the k-points): 88 s on 4 vCPUs (Intel Xeon).", "r²SCAN+rVV10 single point with independent-particle optics (14 atoms, 60 k-points, 1 k-point for the optics, 36 empty bands): 41 s on 4 vCPUs (Intel Xeon).", "Together these used 11 vCPU-minutes."]}}